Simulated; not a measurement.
{"formula": "CaLu2O4", "space_group": "Pnma", "property": "surface energy and band edges", "of": {"face": "(0 0 1)", "termination": "O, with O at 0.38 Å and Ca at 0.75 Å beneath it as cut"}, "method": {"name": "r²SCAN on a slab, with HSE06 for the band edges that are marked so", "program": "dft", "known_error": "In our tests on ten faces, ionisation energies were on average 0.4 eV off in HSE06 and 0.8 in r²SCAN, and up to 1.1 and 1.7 too low (MgO), and seven faces' affinities 0.3 and 0.4 eV off on average, and up to 0.9 and 1.2; the surface energy is untested."}, "notes": ["Those differ slightly, which adds to the error of any difference between the runs, and can by itself fail a check.", "The band edges are the crystal's own, and leave out the face's states in the gap.", "The cut breaks 18.8 Ca–O (2.57 to 2.86 Å) and 6.3 Lu–O (2.17 Å) bonds per nm², for the two new faces together.", "The slab is bare and stoichiometric. A learned potential (PET-OMat) chose its cut and starting positions, from which r²SCAN relaxed it, with its middle held. A reconstruction may have been missed.", "The remaining notes are on the crystal's structure and ground state.", "The gap in r²SCAN is typically 20 to 30% too narrow, by our tests."], "caution": "Some of these results are doubtful; see the notes after them.", "structure": {"cell": {"a": 9.692, "b": 3.285, "c": 11.549}, "sites": [["Ca", "4c", 0.2454, 0.25, 0.1489], ["Lu", "4c", 0.0769, 0.25, 0.8895], ["Lu", "4c", 0.0786, 0.25, 0.3876], ["O", "4c", 0.0781, 0.25, 0.5801], ["O", "4c", 0.2866, 0.25, 0.8185], ["O", "4c", 0.3685, 0.25, 0.5214], ["O", "4c", 0.491, 0.25, 0.2858]], "relaxed_in": "r²SCAN", "starting_structure": "a measured one from the Crystallography Open Database", "slab": {"atoms": 56, "thickness_A": 23.1, "surface_cell": {"a": 3.29, "b": 9.69, "gamma": 90.0}}}, "values": {"surface_energy_J_per_m2": 1.07, "ionisation_energy_eV": 5.77, "electron_affinity_eV": 1.74, "ionisation_energy_hse06_eV": 6.68, "electron_affinity_hse06_eV": 1.33, "gap_at_face_eV": 3.66, "filled_surface_states_above_valence_top_eV": 0.13, "empty_surface_states_below_conduction_bottom_eV": 0.26, "tensile_surface_stress_averaged_over_directions_N_per_m": 0.0, "outer_atoms_move_out_from_slab_middle_A": {"O": -0.16}}, "ground_state": {"method": "r²SCAN", "program": "dft", "energy_above_hull_meV_per_atom": 32, "magnetic_order": "none"}, "notes_on_the_results": {"notes": ["The surface stress isn't converged with thickness: a thinner slab gives 0.3 N/m."]}, "run_times": {"this_property": ["The learned potential PET-OMat, first guess at the structure, which DFT may not use (28 atoms): 10 s on 4 vCPUs (AMD EPYC).", "The learned potential PET-OMat, screening and relaxations of candidate slabs, 4 runs: from 1.9 min (at most 128 atoms, 1 face) to 12 min (at most 128 atoms, 13 faces) on 16 vCPUs (AMD EPYC), summing to 21 min.", "r²SCAN relaxation in a fixed cell (28 atoms, 10 k-points, cell with vacuum, 5 steps): 70 s on 4 vCPUs (Intel Xeon 6975P-C).", "r²SCAN relaxation in a fixed cell, 4 runs (10 k-points, cell with vacuum): from 47 s (56 atoms, 6 steps) to 2.1 min (84 atoms, 8 steps) on 16 vCPUs (AMD EPYC), summing to 5.4 min.", "r²SCAN single point, 6 runs: from 14 s (28 atoms, 63 k-points) to 62 s (56 atoms, 8 k-points, cell with vacuum) on 4 vCPUs, summing to 3.5 min.", "r²SCAN single point, 7 runs: from 23 s (56 atoms, 14 k-points, cell with vacuum) to 7.1 min (84 atoms, 68 k-points, cell with vacuum) on 16 vCPUs (AMD EPYC), summing to 13 min.", "r²SCAN single point with band energies, 2 runs (bands at 23 k-points, cell with vacuum): 90 s (56 atoms, 21 k-points) and 3.4 min (84 atoms, 14 k-points) on 16 vCPUs (AMD EPYC).", "r²SCAN single point with band energies, 2 runs (28 atoms, bands at 1 k-point): 13 s (12 k-points) and 14 s (24 k-points) on 4 vCPUs (AMD EPYC).", "HSE06 single point (28 atoms, 12 k-points): 27 s on 16 vCPUs (Intel Xeon).", "HSE06 single point, 2 runs (8 k-points, cell with vacuum): 4.3 min (28 atoms) and 46 min (56 atoms) on 16 vCPUs (AMD EPYC).", "Together these used 26 vCPU-hours.", "These runs were for 4 cuts of its faces together."]}}